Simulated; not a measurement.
{"formula": "CuCrHfS4", "space_group": "Imma", "property": "band gap and magnetic moments under pressure", "method": {"name": "r²SCAN, from cells of slightly less and more volume with the shape and atoms relaxed, at 0 K", "program": "dft", "known_error": "In our tests of r²SCAN on nine mostly stiff crystals without moments, the gap's dE/d ln V was on average 1.0 eV from the measured one and its dE/dP 7 meV per GPa, though a soft crystal's error per GPa can be many times that, and those tests say nothing of a magnet's slopes."}, "notes": ["The slopes leave out spin–orbit coupling, which can change them.", "The remaining notes are on the crystal's structure and ground state.", "r²SCAN can choose the wrong magnetic order, or give one to a crystal that really has none."], "caution": "The crystal's structure or ground state is in some doubt; see the notes after the results.", "values": {"gap_slope_with_pressure_meV_per_GPa": -27.9, "gap_slope_with_log_volume_eV": 2.56, "least_direct_gap_slope_with_log_volume_eV": 2.56, "log_moment_slope_with_log_volume": 0.44, "hydrostatic_bulk_modulus_GPa": 91.6}, "structure": {"cell": {"a": 7.211, "b": 7.183, "c": 10.086}, "sites": [["Cu", "4e", 0, 0.25, 0.6201], ["Cr", "4a", 0, 0, 0], ["Hf", "4c", 0.25, 0.25, 0.25], ["S", "8h", 0, 0.0028, 0.2425], ["S", "8i", 0.2301, 0.25, 0.9995]], "relaxed_in": "r²SCAN", "starting_structure": "a calculated one from the Materials Project"}, "ground_state": {"method": "r²SCAN", "program": "dft", "energy_above_hull_meV_per_atom": 0, "band_gap_eV": 0.48, "band_gap_with_spin_orbit_eV": 0.47, "magnetic_order": "antiferromagnetic"}, "notes_on_the_results": {"notes": ["With 2% less and more volume (steps of 0.02 in ln V), and the shape and atoms relaxed, in the same magnetic order, the pressure changes by +1.92 and −1.75 GPa, which is a bulk modulus of 91.6 GPa. Each 1% of volume changes a by 0.31%, b by 0.32% and c by 0.37%.", "The r²SCAN gap changes by −52 meV when squeezed and by +50 meV when stretched, so dE/d ln V is 2.56 eV and dE/dP is −27.9 meV per GPa.", "The gap stays direct, so the least direct gap has nearly the same slope.", "The integral of the spin density's size, which is 0.50 μB per atom, changes by −0.87% when squeezed and by +0.88% when stretched, so d ln m/d ln V is 0.44.", "The remaining notes are on the crystal's structure and ground state.", "Without a U, the gap in r²SCAN of a compound with moments on an open d shell can be several times too narrow."]}, "run_times": {"this_property": ["r²SCAN relaxation in a fixed cell, 6 runs (28 atoms, 72 k-points, spin-polarised): from 44 s (3 steps) to 70 s (4 steps) on 16 vCPUs (AMD EPYC), summing to 5.6 min.", "r²SCAN single point with band energies, 3 runs (28 atoms, 72 k-points, bands at 33 k-points, spin-polarised): 33 to 45 s each on 16 vCPUs (AMD EPYC), summing to 2.0 min.", "Together these used 2.0 vCPU-hours."]}}